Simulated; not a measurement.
{"formula": "CaPdIn2", "space_group": "Cmcm", "property": "dilute substitutional solute", "of": {"solute": "Se"}, "method": {"name": "r²SCAN supercell, relaxed in a fixed cell and corrected for its strain", "program": "dft", "known_error": "In pure non-magnetic metals, plain r²SCAN missed 22 measured heats of solution by 0.13 eV on average and up to 0.5, 32 changes of volume by 0.6 Å³ and up to 3.8, with transition metals' the worst, and 18 bindings with a vacancy by 0.07 eV and up to 0.2, and all three heats at saturation were 0.3 to 0.7 eV too high; no compound was checked."}, "notes": ["One atom of Se took the place of one of In or Pd or Ca in a supercell of 48 atoms that repeats every 10.4 Å, and the atoms were relaxed in the fixed cell. Each of three unlike sites was calculated."], "caution": "Some of these results are doubtful; see the notes after them.", "values": {"replaces": "In", "heat_of_solution_from_its_element_eV": -0.94, "chemical_potential_of_the_replaced_atom_for_that_heat_from_its_element_eV": -0.55, "heat_of_solution_at_saturation_eV": 2.56, "change_of_volume_Å3_per_solute_atom": 1.6}, "structure": {"cell": {"a": 4.471, "b": 10.432, "c": 7.799}, "sites": [["Ca", "4c", 0, 0.0659, 0.25], ["Pd", "4c", 0, 0.7836, 0.25], ["In", "8f", 0, 0.3548, 0.0532]], "relaxed_in": "r²SCAN", "starting_structure": "a calculated one from the Materials Project"}, "ground_state": {"method": "r²SCAN", "program": "dft", "energy_above_hull_meV_per_atom": 0, "magnetic_order": "none"}, "notes_on_the_results": {"notes": ["Its heat of solution on In is −0.94 eV, counted from trigonal Se (space group P3_121), so dissolving it gives off heat. That is for the growth of the host that favours the solute most, with a chemical potential, counted from the element at 0 K, of −0.55 eV for In, in equilibrium with solid CaPdIn from the Materials Project. The heat would be −0.48 eV on Pd and 0.24 eV on Ca, in the growth that favours each. So those differences needn't be site preferences. The Se prefers the site of In to that of Pd by 0.88 eV where the host is grown poorest in In, the site of In to that of Pd by 0.46 eV where it is poorest in Pd, and the site of In to that of Pd by 0.11 eV where it is poorest in Ca. At saturation the heat on In is 2.56 eV, with chemical potentials, counted from the elements at 0 K, of −3.40 eV for Se and −0.45 eV for In, in equilibrium with solid Ca₂Pd₄In₅ (structure by analogy), solid CaSe from the Materials Project and solid Pd₂In₃ from the Materials Project. That heat depends on how stable solid Ca₂Pd₄In₅ really is, for which only a predicted structure was used. The higher the heat at saturation, the less dissolves.", "With the Se on In, relaxing moves the nearest atoms: 3 Pd by between 0.08 Å inwards and 0.07 Å outwards; 4 In by 0.04 to 0.33 Å outwards. The Se ends 0.73 Å off the site, and as nearest neighbours has 1 In at 2.74 Å, 3 Pd at 2.94 to 3.27 Å and 4 Ca at 3.00 to 3.13 Å. By the cell's stress and the host's bulk modulus, each atom of Se would swell the crystal by 1.6 Å³, or 7% of a mean atom's volume. This state has no moments, and no run started with one on the solute.", "On Pd the Se would change the volume by +11.4 Å³, and has 3 Ca at 2.95 to 3.19 Å and 6 In at 2.98 to 3.04 Å. On Ca it would change the volume by +0.7 Å³, ends 1.03 Å off the site, and has 1 Pd at 2.58 Å, 4 In at 2.98 to 3.01 Å and 1 Ca at 2.99 Å.", "No site between the atoms was calculated. Each cell was relaxed again after the Se had been pushed 0.3 Å off its place, so that no symmetry could hold it. That lowered the cell's energy by 0.17 eV for the lone Se on Ca, and the results above are for that form. A lower form may still have been missed. Zero-point motion and the entropy of vibrations are left out."]}, "run_times": {"this_property": ["Choice of a supercell: 2 s on 16 vCPUs (AMD EPYC).", "r²SCAN single point, 11 runs: from 33 s (8 atoms, 864 k-points) to 4.5 min (48 atoms, 144 k-points) on 16 vCPUs (AMD EPYC), summing to 17 min.", "r²SCAN relaxation in a fixed cell, 10 runs (48 atoms, 16 k-points): from 35 s (4 steps) to 92 s (8 steps) on 16 vCPUs (AMD EPYC), summing to 9.1 min.", "Together these used 6.9 vCPU-hours.", "Its runs, timed or not, include those on the perfect crystal, but not any shared ones behind its elements' energies and its competing phases."]}}